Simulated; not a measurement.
{"material": "Mo₂N on β-Ga₂O₃(010)", "family": "contacts to zinc oxide and gallium oxide", "design": {"semiconductor": "beta-Ga2O3", "face": "(010)", "contact": "Mo2N"}, "name": "Mo₂N on β-Ga₂O₃(010)", "semiconductor": "beta-Ga2O3", "semiconductor_face": "(010)", "contact": "Mo2N", "contact_structure": "relaxed from COD 1541975", "contact_space_group": "I4_1/amd", "spin": "none, so any magnetic order is left out", "terminating_element": null, "segregated_element": null, "method": "Periodic cells of alternating semiconductor and contact, each with two interfaces and its own orientation of the contact, which takes the strain. The learned potential PET-MAD chose each cell's endings and arrangement. The DFT code then relaxed all but the semiconductor's middle in r²SCAN (PAW, 480 eV). A barrier joins r²SCAN's Fermi level to the bulk's HSE06 band edges through the electrostatic potential in that middle. It and the interface energy are means of the cell's two interfaces. The interface energy is against the bulk semiconductor and the strained contact, whose strain energy is the learned potential's, at the chemical potentials given, which are in the middle of any range that is left free, and against the pure element for any added atoms. That with no reservoir has each cell at the potentials that favour it least, of those that the two crystals allow. A relaxation has settled once its forces are under 0.12 eV/Å and the next step promises under 0.03 eV, or once they are under 0.35 eV/Å and two steps have gained under 0.03 eV.", "check_against_measurements": {"summary": "This method failed its comparison with measurements on such contacts. Against published electron barriers of 28 contacts on ZnO and β-Ga₂O₃, it was 0.57 eV off (root mean square), and 0.28 eV too low on average. The difference between two contacts was 0.75 eV off, which is worse than the 0.25 eV of predicting none, as it makes barriers vary with the metal far more than measured ones do. Compounds and interface energies are unchecked. That comparison came before the search was made to favour stoichiometric faces, and a rerun of most of its cases was still worse than predicting none. The calculated gaps of ZnO and β-Ga₂O₃ are only 2.50 and 4.19 eV, against a measured 3.35 (as quoted in Allen's thesis, University of Canterbury, 2008) and 4.88 (as quoted by Mock et al., Physical Review B 96, 245205, 2017), so hole barriers are probably too low. So these values are this method's, and aren't known to be a real contact's.", "properties": {}}, "notes": ["with one cell, the barrier is that of the arrangement found, and another search could give a different one", "every interface is clean and at 0 K; the search lets the outer 3 to 4 Å of each crystal mix, which for a reactive metal can take up most or all of the contact, as that may be only 11 Å thick", "the search is short and can miss the lowest arrangement, and the barriers have no image lowering or band bending", "the k-mesh is shifted to leave out the zone's centre, so states at a band's very edge aren't sampled; a negative barrier means that the Fermi level lies in the band, and its size is rough", "in choosing the cells, any more or less O than a stoichiometric face has was priced at whichever end of the semiconductor's range of chemical potentials favours it least"], "caution": "Some of these results are doubtful; see the notes after them.", "electron_barrier_eV": 0.59, "hole_barrier_eV": 3.59, "hse06_band_gap_eV": 4.19, "interface_energy_J_per_m2": 0.87, "interface_energy_with_no_reservoir_J_per_m2": 1.26, "values_are": "means over the cells", "cells_without_a_result": 0, "barrier_standard_error_eV": 0.27, "barrier_standard_error_is": "from the 0.27 eV by which such a contact's cells usually scatter", "chemical_potentials_against_the_elements_eV": {"Ga": -2.61, "O": -1.74, "Mo": -0.24, "N": -0.48}, "cells": [{"contact_face": "(110)", "contact_strains_percent": [0.2, -3.5], "area_angstrom2": 69.1, "formula": "Ga64Mo51N29O97", "electron_barrier_eV": 0.59, "hole_barrier_eV": 3.59, "interface_energy_J_per_m2": 0.87, "rough_electron_barriers_at_the_semiconductors_upper_and_lower_faces_from_the_field_in_its_middle_eV": [0.77, 0.41], "k_mesh": [6, 2, 1], "largest_force_eV_per_angstrom": 0.115, "relaxation_settled": true, "thickest_mixed_layer_angstrom": 0.1, "contact_atoms": 80, "contact_atoms_over_3.6_angstrom_from_the_semiconductors": 44, "structure_from_the_learned_potential": {"lattice_angstrom": [[5.808, 0.0, 0.0], [2.884, 11.902, 0.0], [-1.35, -5.814, 38.018]], "species": ["Mo", "Mo", "Mo", "Mo", "N", "Mo", "N", "N", "Mo", "Mo", "Mo", "Mo", "N", "N", "Mo", "Mo", "N", "Mo", "Mo", "Mo", "Mo", "Mo", "Mo", "N", "N", "N", "N", "Ga", "O", "O", "Ga", "Ga", "O", "O", "O", "O", "Ga", "O", "Ga", "O", "O", "O", "O", "Ga", "Ga", "Ga", "O", "Ga", "Ga", "O", "O", "Ga", "O", "O", "O", "O", "Ga", "O", "O", "O", "O", "Ga", "O", "O", "Ga", "Ga", "Ga", "Ga", "Ga", "Ga", "Ga", "O", "O", "O", "O", "O", "O", "Ga", "Ga", "Ga", "Ga", "O", "O", "O", "O", "O", "O", "Ga", "Ga", "Ga", "Ga", "O", "O", "O", "O", "O", "O", "Ga", "Ga", "Ga", "Ga", "O", "O", "O", "O", "O", "O", "Ga", "Ga", "Ga", "Ga", "O", "O", "O", "O", "O", "O", "Ga", "Ga", "Ga", "Ga", "O", "O", "O", "O", "O", "O", "Ga", "Ga", "Ga", "Ga", "O", "O", "O", "O", "O", "O", "Ga", "Ga", "Ga", "Ga", "O", "O", "O", "O", "O", "O", "Ga", "Ga", "Ga", "Ga", "O", "O", "O", "O", "O", "O", "O", "Ga", "Ga", "O", "Ga", "O", "O", "O", "O", "Ga", "Ga", "O", "Ga", "O", "O", "O", "O", "O", "Ga", "Ga", "Ga", "O", "O", "Ga", "Ga", "O", "O", "O", "O", "Ga", "N", "N", "O", "Mo", "N", "N", "Mo", "Mo", "Mo", "Mo", "Mo", "N", "Mo", "N", "Mo", "Mo", "N", "Mo", "N", "N", "Mo", "N", "Mo", "Mo", "Mo", "Mo", "Mo", "N", "N", "N", "Mo", "Mo", "Mo", "Mo", "Mo", "Mo", "N", "N", "N", "Mo", "Mo", "Mo", "Mo", "Mo", "Mo", "N", "N", "N", "Mo", "Mo", "Mo", "Mo", "Mo", "Mo"], "cartesian_positions_angstrom": [[4.342, 1.792, -16.772], [7.22, 9.92, -16.679], [4.371, 5.949, -16.658], [4.317, 9.723, -16.66], [4.307, 11.81, -16.728], [1.474, 1.978, -16.65], [7.281, 7.777, -16.659], [4.345, 3.866, -16.68], [1.407, 5.634, -16.574], [5.723, 7.711, -15.2], [2.829, 3.677, -15.196], [8.618, 11.697, -15.19], [5.744, 1.836, -15.232], [5.76, 9.888, -15.137], [3.013, 7.918, -15.119], [5.784, 3.9, -15.096], [2.91, 5.79, -15.131], [2.923, 0.105, -15.106], [7.379, 9.826, -13.815], [1.405, 1.867, -13.785], [4.43, 5.821, -13.734], [4.203, 9.973, -13.732], [7.152, 5.773, -13.706], [7.218, 7.818, -13.671], [1.466, 3.81, -13.61], [7.202, 11.878, -13.613], [4.439, 7.904, -13.566], [4.228, 3.161, -12.402], [2.921, 5.916, -12.298], [5.878, 9.905, -12.197], [5.781, 0.088, -12.173], [2.842, 0.027, -12.182], [2.779, 10.008, -12.138], [5.821, 5.953, -12.119], [2.768, 1.953, -12.082], [5.833, 2.003, -12.054], [5.713, 7.933, -11.975], [7.202, 11.854, -10.782], [2.926, 6.928, -10.77], [1.46, 0.051, -10.742], [7.166, 7.996, -10.674], [4.336, 3.917, -10.657], [4.487, 7.899, -10.563], [5.869, 4.905, -10.561], [1.402, 2.097, -10.557], [7.396, 9.902, -10.522], [1.591, 3.952, -10.486], [4.376, 10.868, -9.194], [4.37, 1.066, -9.191], [5.935, 9.837, -9.183], [2.889, 6.011, -9.174], [3.01, 4.082, -9.152], [2.809, 2.05, -9.147], [5.98, 1.9, -9.113], [2.786, 9.965, -9.099], [5.85, 5.948, -9.066], [5.659, 7.844, -9.003], [4.32, 0.045, -7.649], [4.42, 11.842, -7.636], [4.192, 3.997, -7.627], [7.116, 8.041, -7.632], [2.878, 7.02, -7.622], [1.589, 3.869, -7.598], [4.466, 7.948, -7.549], [5.816, 4.843, -7.569], [1.382, 1.874, -7.57], [7.358, 10.032, -7.55], [4.357, 10.835, -6.08], [4.356, 1.064, -6.088], [2.984, 4.065, -6.069], [5.705, 7.836, -6.033], [2.749, 9.951, -6.076], [5.962, 1.946, -6.093], [5.94, 9.842, -6.103], [2.776, 2.052, -6.101], [2.839, 6.002, -6.1], [5.85, 5.911, -6.083], [5.802, 4.873, -4.557], [2.89, 7.029, -4.557], [7.328, 10.013, -4.557], [1.364, 1.888, -4.557], [4.192, 3.996, -4.557], [4.5, 7.906, -4.557], [1.58, 3.888, -4.557], [7.111, 8.013, -4.557], [4.309, 0.045, -4.557], [4.382, 11.857, -4.557], [4.339, 10.824, -3.038], [4.352, 1.078, -3.038], [2.982, 4.062, -3.038], [5.709, 7.839, -3.038], [2.729, 9.947, -3.038], [5.962, 1.955, -3.038], [5.926, 9.839, -3.038], [2.766, 2.062, -3.038], [2.847, 5.996, -3.038], [5.844, 5.906, -3.038], [5.802, 4.873, -1.519], [2.89, 7.029, -1.519], [7.328, 10.013, -1.519], [1.364, 1.888, -1.519], [4.192, 3.996, -1.519], [4.5, 7.906, -1.519], [1.58, 3.888, -1.519], [7.111, 8.013, -1.519], [4.309, 0.045, -1.519], [4.382, 11.857, -1.519], [4.339, 10.824, 0.0], [4.352, 1.078, 0.0], [2.982, 4.062, 0.0], [5.709, 7.839, 0.0], [2.729, 9.947, 0.0], [5.962, 1.955, 0.0], [5.926, 9.839, 0.0], [2.766, 2.062, 0.0], [2.847, 5.996, 0.0], [5.844, 5.906, 0.0], [5.802, 4.873, 1.519], [2.89, 7.029, 1.519], [7.328, 10.013, 1.519], [1.364, 1.888, 1.519], [4.192, 3.996, 1.519], [4.5, 7.906, 1.519], [1.58, 3.888, 1.519], [7.111, 8.013, 1.519], [4.309, 0.045, 1.519], [4.382, 11.857, 1.519], [4.339, 10.824, 3.038], [4.352, 1.078, 3.038], [2.982, 4.062, 3.038], [5.709, 7.839, 3.038], [2.729, 9.947, 3.038], [5.962, 1.955, 3.038], [5.926, 9.839, 3.038], [2.766, 2.062, 3.038], [2.847, 5.996, 3.038], [5.844, 5.906, 3.038], [5.802, 4.873, 4.557], [2.89, 7.029, 4.557], [7.328, 10.013, 4.557], [1.364, 1.888, 4.557], [4.192, 3.996, 4.557], [4.5, 7.906, 4.557], [1.58, 3.888, 4.557], [7.111, 8.013, 4.557], [4.309, 0.045, 4.557], [4.382, 11.857, 4.557], [4.344, 10.841, 6.082], [4.343, 1.059, 6.096], [2.984, 4.089, 6.016], [5.679, 7.842, 6.072], [2.737, 9.96, 6.078], [5.961, 1.925, 6.087], [5.924, 9.845, 6.114], [2.764, 2.045, 6.089], [2.848, 6.022, 6.134], [5.865, 5.925, 6.069], [4.292, 3.919, 7.477], [7.341, 10.018, 7.546], [1.37, 1.865, 7.56], [1.608, 3.853, 7.551], [5.855, 4.878, 7.56], [4.429, 7.932, 7.608], [7.075, 8.04, 7.665], [4.41, 11.849, 7.643], [4.328, 0.06, 7.674], [2.832, 7.005, 7.732], [3.08, 4.026, 8.894], [5.846, 5.929, 9.067], [5.582, 7.806, 9.096], [2.744, 9.987, 9.088], [2.847, 2.08, 9.124], [6.035, 1.979, 9.165], [2.874, 5.888, 9.187], [5.87, 9.81, 9.181], [4.34, 10.869, 9.193], [4.433, 1.092, 9.22], [7.296, 9.935, 10.482], [1.564, 4.046, 10.522], [4.138, 4.1, 10.55], [1.521, 2.154, 10.61], [5.75, 4.919, 10.605], [7.253, 8.005, 10.703], [1.541, 0.083, 10.72], [7.287, 11.881, 10.755], [4.57, 7.771, 10.796], [2.876, 5.397, 11.125], [2.983, 9.872, 12.067], [2.895, 2.066, 12.148], [5.979, 1.998, 12.166], [2.949, 7.866, 12.188], [5.96, 9.904, 12.211], [5.876, 5.776, 12.26], [6.008, 7.829, 12.288], [3.095, 11.852, 12.336], [2.875, 0.035, 12.351], [4.187, 2.185, 13.642], [1.542, 5.961, 13.667], [4.439, 7.883, 13.693], [4.383, 9.979, 13.663], [4.483, 0.116, 13.708], [1.586, 1.972, 13.741], [7.463, 9.846, 13.724], [1.533, 3.969, 13.826], [4.602, 5.838, 13.81], [5.834, 1.984, 15.21], [5.907, 9.902, 15.199], [5.946, 7.746, 15.162], [2.999, 5.966, 15.272], [3.002, 0.176, 15.191], [3.033, 11.8, 15.202], [2.988, 8.039, 15.184], [3.006, 3.899, 15.272], [5.933, 4.065, 15.286], [7.317, 7.879, 16.714], [1.587, -0.018, 16.761], [4.442, 3.837, 16.859], [1.559, 2.068, 16.744], [4.462, 5.904, 16.755], [7.395, 9.963, 16.73], [1.527, 5.798, 16.752], [4.434, 9.794, 16.69], [4.447, 1.79, 16.748], [5.866, 6.081, 18.272], [3.007, 10.058, 18.287], [2.988, 1.989, 18.285], [2.984, 8.007, 18.22], [3.031, -0.082, 18.294], [5.912, 4.008, 18.296], [2.964, 4.066, 18.3], [5.914, 8.128, 18.279], [0.088, 0.199, 18.274], [4.395, 7.837, 19.724], [4.499, -0.022, 19.851], [1.505, 3.854, 19.838], [4.404, 2.059, 19.87], [1.473, 5.932, 19.808], [4.419, 9.902, 19.826], [4.438, 5.787, 19.834], [7.326, 9.804, 19.796], [1.598, 1.793, 19.884]]}, "structure_relaxed_in_r2scan": {"lattice_angstrom": [[5.808, 0.0, 0.0], [2.884, 11.902, 0.0], [-1.402, -5.911, 37.996]], "species": ["Mo", "Mo", "Mo", "Mo", "N", "Mo", "N", "N", "Mo", "Mo", "Mo", "Mo", "N", "N", "Mo", "Mo", "N", "Mo", "Mo", "Mo", "Mo", "Mo", "Mo", "N", "N", "N", "N", "Ga", "O", "O", "Ga", "Ga", "O", "O", "O", "O", "Ga", "O", "Ga", "O", "O", "O", "O", "Ga", "Ga", "Ga", "O", "Ga", "Ga", "O", "O", "Ga", "O", "O", "O", "O", "Ga", "O", "O", "O", "O", "Ga", "O", "O", "Ga", "Ga", "Ga", "Ga", "Ga", "Ga", "Ga", "O", "O", "O", "O", "O", "O", "Ga", "Ga", "Ga", "Ga", "O", "O", "O", "O", "O", "O", "Ga", "Ga", "Ga", "Ga", "O", "O", "O", "O", "O", "O", "Ga", "Ga", "Ga", "Ga", "O", "O", "O", "O", "O", "O", "Ga", "Ga", "Ga", "Ga", "O", "O", "O", "O", "O", "O", "Ga", "Ga", "Ga", "Ga", "O", "O", "O", "O", "O", "O", "Ga", "Ga", "Ga", "Ga", "O", "O", "O", "O", "O", "O", "Ga", "Ga", "Ga", "Ga", "O", "O", "O", "O", "O", "O", "Ga", "Ga", "Ga", "Ga", "O", "O", "O", "O", "O", "O", "O", "Ga", "Ga", "O", "Ga", "O", "O", "O", "O", "Ga", "Ga", "O", "Ga", "O", "O", "O", "O", "O", "Ga", "Ga", "Ga", "O", "O", "Ga", "Ga", "O", "O", "O", "O", "Ga", "N", "N", "O", "Mo", "N", "N", "Mo", "Mo", "Mo", "Mo", "Mo", "N", "Mo", "N", "Mo", "Mo", "N", "Mo", "N", "N", "Mo", "N", "Mo", "Mo", "Mo", "Mo", "Mo", "N", "N", "N", "Mo", "Mo", "Mo", "Mo", "Mo", "Mo", "N", "N", "N", "Mo", "Mo", "Mo", "Mo", "Mo", "Mo", "N", "N", "N", "Mo", "Mo", "Mo", "Mo", "Mo", "Mo"], "cartesian_positions_angstrom": [[4.41, 1.843, -16.801], [7.295, 9.809, -16.683], [4.395, 5.973, -16.667], [4.329, 9.701, -16.591], [4.381, 11.77, -16.706], [1.466, 1.934, -16.702], [7.306, 7.71, -16.64], [4.344, 3.904, -16.737], [1.419, 5.631, -16.592], [5.744, 7.729, -15.21], [2.854, 3.668, -15.221], [8.648, 11.718, -15.195], [5.781, 1.854, -15.229], [5.79, 9.889, -15.098], [3.05, 7.87, -15.114], [5.836, 3.907, -15.204], [2.916, 5.758, -15.165], [2.92, 0.151, -15.096], [7.402, 9.777, -13.819], [1.42, 1.843, -13.776], [4.424, 5.776, -13.725], [4.246, 10.058, -13.697], [7.162, 5.775, -13.716], [7.239, 7.799, -13.64], [1.445, 3.799, -13.678], [7.235, 11.852, -13.603], [4.488, 7.919, -13.56], [4.201, 3.24, -12.422], [2.903, 5.894, -12.258], [5.932, 9.898, -12.146], [5.792, 0.094, -12.189], [2.889, 0.05, -12.183], [2.775, 9.988, -12.131], [5.836, 5.967, -12.111], [2.76, 1.969, -12.033], [5.835, 2.015, -12.03], [5.672, 7.937, -11.969], [7.214, 11.854, -10.753], [2.898, 6.929, -10.758], [1.469, 0.051, -10.735], [7.132, 7.982, -10.623], [4.348, 3.924, -10.607], [4.457, 7.901, -10.539], [5.873, 4.921, -10.561], [1.38, 2.097, -10.56], [7.38, 9.9, -10.543], [1.581, 3.949, -10.446], [4.366, 10.873, -9.204], [4.364, 1.062, -9.202], [5.932, 9.844, -9.149], [2.878, 6.009, -9.151], [3.032, 4.083, -9.17], [2.805, 2.056, -9.112], [5.972, 1.899, -9.087], [2.773, 9.968, -9.098], [5.849, 5.954, -9.05], [5.658, 7.849, -9.02], [4.312, 0.049, -7.644], [4.414, 11.84, -7.631], [4.191, 4.012, -7.608], [7.111, 8.045, -7.602], [2.876, 7.023, -7.619], [1.588, 3.873, -7.564], [4.468, 7.942, -7.542], [5.819, 4.853, -7.569], [1.386, 1.876, -7.581], [7.352, 10.036, -7.568], [4.353, 10.837, -6.091], [4.359, 1.062, -6.097], [2.98, 4.064, -6.085], [5.708, 7.844, -6.052], [2.74, 9.966, -6.068], [5.971, 1.934, -6.078], [5.939, 9.852, -6.082], [2.776, 2.048, -6.077], [2.842, 6.004, -6.087], [5.843, 5.915, -6.068], [5.802, 4.873, -4.557], [2.89, 7.029, -4.557], [7.328, 10.013, -4.557], [1.364, 1.888, -4.557], [4.192, 3.996, -4.557], [4.5, 7.906, -4.557], [1.58, 3.888, -4.557], [7.111, 8.013, -4.557], [4.309, 0.045, -4.557], [4.382, 11.857, -4.557], [4.339, 10.824, -3.038], [4.352, 1.078, -3.038], [2.982, 4.062, -3.038], [5.709, 7.839, -3.038], [2.729, 9.947, -3.038], [5.962, 1.955, -3.038], [5.926, 9.839, -3.038], [2.766, 2.062, -3.038], [2.847, 5.996, -3.038], [5.844, 5.906, -3.038], [5.802, 4.873, -1.519], [2.89, 7.029, -1.519], [7.328, 10.013, -1.519], [1.364, 1.888, -1.519], [4.192, 3.996, -1.519], [4.5, 7.906, -1.519], [1.58, 3.888, -1.519], [7.111, 8.013, -1.519], [4.309, 0.045, -1.519], [4.382, 11.857, -1.519], [4.339, 10.824, 0.0], [4.352, 1.078, 0.0], [2.982, 4.062, 0.0], [5.709, 7.839, 0.0], [2.729, 9.947, 0.0], [5.962, 1.955, 0.0], [5.926, 9.839, 0.0], [2.766, 2.062, 0.0], [2.847, 5.996, 0.0], [5.844, 5.906, 0.0], [5.802, 4.873, 1.519], [2.89, 7.029, 1.519], [7.328, 10.013, 1.519], [1.364, 1.888, 1.519], [4.192, 3.996, 1.519], [4.5, 7.906, 1.519], [1.58, 3.888, 1.519], [7.111, 8.013, 1.519], [4.309, 0.045, 1.519], [4.382, 11.857, 1.519], [4.339, 10.824, 3.038], [4.352, 1.078, 3.038], [2.982, 4.062, 3.038], [5.709, 7.839, 3.038], [2.729, 9.947, 3.038], [5.962, 1.955, 3.038], [5.926, 9.839, 3.038], [2.766, 2.062, 3.038], [2.847, 5.996, 3.038], [5.844, 5.906, 3.038], [5.802, 4.873, 4.557], [2.89, 7.029, 4.557], [7.328, 10.013, 4.557], [1.364, 1.888, 4.557], [4.192, 3.996, 4.557], [4.5, 7.906, 4.557], [1.58, 3.888, 4.557], [7.111, 8.013, 4.557], [4.309, 0.045, 4.557], [4.382, 11.857, 4.557], [4.336, 10.84, 6.093], [4.343, 1.056, 6.107], [2.98, 4.084, 6.025], [5.683, 7.845, 6.097], [2.725, 9.971, 6.072], [5.967, 1.904, 6.075], [5.92, 9.85, 6.087], [2.762, 2.037, 6.061], [2.853, 6.02, 6.111], [5.854, 5.925, 6.059], [4.286, 3.929, 7.456], [7.327, 10.014, 7.566], [1.364, 1.861, 7.573], [1.598, 3.856, 7.514], [5.85, 4.89, 7.569], [4.436, 7.927, 7.604], [7.073, 8.036, 7.624], [4.393, 11.845, 7.64], [4.325, 0.058, 7.668], [2.833, 7.012, 7.715], [3.07, 4.017, 8.882], [5.812, 5.938, 9.063], [5.572, 7.818, 9.137], [2.739, 9.976, 9.08], [2.822, 2.071, 9.078], [6.01, 1.982, 9.144], [2.84, 5.88, 9.132], [5.878, 9.824, 9.155], [4.331, 10.86, 9.202], [4.413, 1.09, 9.224], [7.307, 9.922, 10.506], [1.511, 4.067, 10.453], [4.095, 4.099, 10.518], [1.49, 2.186, 10.6], [5.698, 4.926, 10.613], [7.204, 7.979, 10.668], [1.5, 0.085, 10.712], [7.275, 11.885, 10.738], [4.541, 7.771, 10.775], [2.815, 5.41, 11.085], [2.926, 9.856, 12.076], [2.765, 2.059, 12.096], [5.902, 1.978, 12.137], [2.897, 7.784, 12.182], [5.972, 9.894, 12.172], [5.816, 5.785, 12.257], [5.969, 7.844, 12.297], [3.07, 11.853, 12.334], [2.865, 0.054, 12.338], [4.159, 2.052, 13.599], [1.542, 5.912, 13.604], [4.419, 7.946, 13.647], [4.386, 10.034, 13.659], [4.452, -0.002, 13.73], [1.515, 1.932, 13.729], [7.43, 9.738, 13.738], [1.49, 3.937, 13.794], [4.514, 5.89, 13.835], [5.746, 2.01, 15.189], [5.862, 9.828, 15.186], [5.951, 7.714, 15.122], [2.994, 5.791, 15.259], [2.969, 0.075, 15.192], [2.999, 11.818, 15.238], [2.992, 7.857, 15.119], [2.895, 3.736, 15.281], [5.92, 4.072, 15.289], [7.342, 7.862, 16.693], [1.525, -0.145, 16.775], [4.407, 3.882, 16.778], [1.504, 1.949, 16.654], [4.445, 5.972, 16.745], [7.315, 9.984, 16.719], [1.523, 5.771, 16.76], [4.467, 9.663, 16.721], [4.383, 1.806, 16.703], [5.875, 5.879, 18.301], [2.975, 9.95, 18.226], [2.917, 1.853, 18.287], [2.982, 7.854, 18.272], [3.014, -0.234, 18.217], [5.858, 3.769, 18.251], [2.955, 3.933, 18.269], [5.908, 7.975, 18.258], [0.019, 0.139, 18.247], [4.426, 7.694, 19.724], [4.428, -0.071, 19.817], [1.506, 3.976, 19.827], [4.392, 2.026, 19.838], [1.52, 6.037, 19.774], [4.377, 9.795, 19.77], [4.406, 5.614, 19.792], [7.328, 9.74, 19.783], [1.534, 1.912, 19.882]]}}], "notes_on_the_results": {"notes": ["the search could add or remove atoms at the chemical potentials given, as if from a reservoir, and the interface energy includes what that gained; had the two crystals been their only source, with pure elements left over, the same cells would give 1.26 J/m², or less if those elements reacted in turn", "the learned potential has this contact's own cell up to 4% from r²SCAN's, so its choice of cells, and the strain energy that the interface energy rests on, are less sure", "the valence edge is the highest level on the k-mesh, without spin–orbit coupling, so the gap and the hole barrier may be a little over this method's converged values"]}, "run_times": ["structure search with the learned potential PET-MAD (241 atoms): 1,318 s on 16 vCPUs (AMD EPYC).", "r²SCAN relaxation (241 atoms): 1,317 s on 16 vCPUs (Intel Xeon).", "r²SCAN single point (241 atoms): 1,157 s on 16 vCPUs (AMD EPYC)."]}